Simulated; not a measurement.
{"defect": "a dangling bond on As, backed by one Al, one Ga and one In", "passivant": "S", "place": "0.8 Å into the In₀.₅Ga₀.₅As from interface 2, the lower As-terminated (001) face of In₀.₅Ga₀.₅As under Al₂O₃", "stack": "Al₂O₃ on As-terminated In₀.₅Ga₀.₅As(001)", "series": ["one dangling bond's passivants (at H107, a dangling bond on As, backed by one Al, one Ga and one In) in a stack of Al₂O₃ on As-terminated In₀.₅Ga₀.₅As(001), by the passivant", "S on the dangling bonds in a stack of Al₂O₃ on As-terminated In₀.₅Ga₀.₅As(001)"], "model": "The clean cell has 247 atoms and is 11.8 × 11.7 Å in the plane. It repeats 20 Å of In₀.₅Ga₀.₅As and 12 Å of amorphous Al₂O₃, with no vacuum. The cell is a periodic stack of 20 Å of In₀.₅Ga₀.₅As(001), at its own r²SCAN lattice in the plane, and 12 Å of amorphous Al₂O₃, of about 3.2 g/cm³. The alloy is ordered, with In and Ga in alternate planes that are normal to the interface. The channel's two faces have 13 As–Al and 4 As–H bonds, and 4 As–As between their own atoms. The film has just enough oxygen to close every shell. The learned potentials NEP89 and PET-MAD melted the film and cooled it over about 110 ps, with restraints that kept the faces' chosen bonds, the layers and a small dipole, and kept it from crystallising. It was chosen from several such quenches for a clean gap and a weak field in the channel, in r²SCAN. r²SCAN made and undid 12 defects in it, to let it settle, and relaxed its atoms and its period. A real interface has many local structures, and this is only one model. Its faces' As was allowed to bond to the film's metal but not to O, which sets a large dipole. Seven As atoms there are threefold. In HSE06 the film's bands, and probably its defects' levels with them, lie 1.7 eV lower against the channel than on a cation-terminated (001) face, and the barrier for electrons is 1.1 eV in place of 2.8. Measured barriers are nearer the latter.", "method": "Plane-wave PAW DFT in our DFT code, with waves that fade out about a cutoff of 510 eV and end at 561, the one k-point (¼, ¼, ¼) and 0.01 eV of Gaussian smearing. The meta-GGA r²SCAN and the screened hybrid HSE06 each relaxed all the atoms, at a fixed lattice. The learned potential PET-MAD, which knows no charge, relaxed 11 starts of the bare defect and 40 with the passivant, and proposed their forms. Rough neutral single points, and then the relaxed states' orbitals, suggested which charges could be stable with the Fermi level between about -1.6 and 1.9 eV on HSE06's scale below. No charge past ±4 was tried, nor past ±2 in a cell that differs from the clean one only by an O atom or an added H. r²SCAN relaxed the likeliest forms, and any that were built by rule, with the charge +1, 0 or −1 when bare and +1, 0 or −1 with the passivant. In each charge that the passivated one held, it also relaxed any new form among the lowest two that another learned potential found from those forms and 32 or more distortions. For the passivated defect that search had two rounds, whose starts and forms are counted together, repeats included. The second had more and other distortions, and handed up to twice as many forms to r²SCAN. HSE06 relaxed the lowest of them, and further starts. Each charge's lowest state was then solved again with a free spin and a search for lower electronic states. A charge counts only if it stays at the defect, and its periodic images are removed by this study's own solution of Komsa and Pasquarello's model for layered dielectrics. The single points are only of the charges that HSE06 holds. So small a cell can't show a shallow level. A layer's band edges are calculated apart, in the same functional on a k-mesh, and lined up by the potential at its inner atoms. They are the bulk material's, and lack a thin layer's confinement, though a monolayer's are those of the lone sheet. A crystal's have r²SCAN's shift from spin–orbit coupling, which nothing else has, and a glass's lie in the tails of its bands. No energy has vibrations or temperature.", "known_errors": "Against 10 measured activation energies of H₂'s reaction with dangling bonds and of the H's loss, with zero-point terms, HSE06 was 0.35 eV off on average (16% of their size). That missed our marks, but beat predicting no change between like cases. The others' mean misses were: HISS 0.36 eV (17%), r²SCAN 0.39 eV (18%). At the Si and Ge of a channel, its barriers counted from H₂ in the gas were on average 0.33 eV too low (21%), and its energies to free an H atom 0.48 eV too high (18%). Some of the measured barriers count from H₂ dissolved in the oxide, which could move that first error by 0.1 eV (6%) either way. Those are all in Si, SiGe, SiC or SiO₂, and no other material's, passivant's or step's energy was checked. r²SCAN's anharmonic X–H stretches were on average 2.6% from 12 measured ones, some of them on free surfaces. That failed our check, as it did no better between like cases than predicting no change. Against 10 measured levels of dangling bonds at Si and SiC under SiO₂, HSE06 was 0.58 eV off on average (28% of the gap). That failed our check, as it did no better between like cases than predicting no change. On Si its +1/0 levels were on average 0.31 eV too low (28%), and its 0/−1 levels 0.13 eV too high (12%). On SiC those of a C adatom over a second-layer C, which may not be the measured centre, were 2.01 eV too high (62%). Against 46 measured levels of main-group defects in bulk crystals, placed in the middle of such stacks' channels, HSE06 gave a value for 43, and was 0.13 eV off on average (7% of the gap). That missed our marks, but beat predicting no change between like cases. Against 24 measured levels of transition metals placed likewise, HSE06 was 0.18 eV off on average (13% of the gap). That passed our check. Against 9 measured levels in insulators, which are less surely assigned, HSE06 gave a value for 7, and was 0.54 eV off on average (8% of the insulator's calculated gap), mostly too low. That missed our marks, but beat predicting no change between like cases. Against 36 measured valence offsets at insulators, HSE06 was 0.73 eV off on average (36% of their size), mostly too low. That missed our marks, but beat predicting no change between like cases. HSE06's isotropic hyperfine couplings were a median of 22% from 9 measured ones. That missed our marks, but beat predicting no change between like cases. This stack's HSE06 barrier for holes from In₀.₅Ga₀.₅As into amorphous Al₂O₃, as a mean over its interfaces, is 1.17 eV (44%) over one laboratory's measurement. This stack's HSE06 barrier for electrons from the valence edge of In₀.₅Ga₀.₅As into amorphous Al₂O₃, as a mean over its interfaces, is 1.76 eV (52%) under the median of 2 laboratories' measurements. A 4×4 k-mesh moved r²SCAN's formation energies of seven defects by up to 0.03 eV (about 1%) in a stack on Si that is 12 Å wide, and a Si vacancy's by 0.18 eV (about 5%) in one of 11 Å. The search for forms had one round unless the method says two, and it can miss a lower one, above all in a glass. After one round, a harder search put some charge over 0.1 eV lower in r²SCAN in 18 of 70 random defects, by 0.55 eV on average (19% of those formation energies) and up to 1.3. After two, a third round did so in 8 of 50 others, by 0.47 eV on average (23% of those formation energies) and up to 1.0. A state with fewer than two unpaired electrons had our DFT code's light search for lower electronic states, and its standard one lowered none of 180 such states. In 139 defects, VASP's r²SCAN levels on the same structures differed by 0.02 eV on average (0.8% of the first layer's HSE06 gap). In 73 cases drawn at random, a wider search from another seed found a passivated form over 0.1 eV lower in r²SCAN for 21, by up to 3.44 eV (74% of its binding energy). In 69 cases, VASP's r²SCAN binding energy on the same structures differed by 0.03 eV on average (0.5%).", "notes": ["The stack was built round an H atom at this site, so a larger passivant may have less room than one that was there as the insulator grew.", "In each charge the search preferred forms in which the passivant stays as a cap on that atom. One with other bonds can be lower.", "In HSE06 the passivant isn't only a cap, as it also bonds to other atoms: in charge +1 and 0, Al188; in charge −1, Ga12 and Al188. Such a charge's energies aren't those of one bond.", "Where a charge has rebonded, that goes into its binding and reaction energies too.", "At a level outside the gap of In₀.₅Ga₀.₅As, one of the two charges would in time give its carrier to those bands. It stays at the defect here, since this thin cell's gap is wider or its own atoms hold it.", "Bare: In HSE06's charge +1 every held start rebonded, so that the defect left the site at which it was made, or spread into the glass. A level to a charge that stayed includes that rearrangement, which needn't be undone when the carrier returns.", "With the passivant: In r²SCAN charge −1 lies 1.41 eV lower, by its relaxation alone, once the defect has moved to a site nearby, which isn't counted here.", "With the passivant: In charge −1 the atoms ended in different forms in HSE06 and r²SCAN, so part of their difference is one of structure."], "conventions": "Edges, levels and orbitals count from each functional's own valence edge of In₀.₅Ga₀.₅As, where that layer comes nearest to the bare defect. A built-in field makes that edge vary with depth, which moves any energy that changes the charge. A binding energy is what it takes to remove the passivant, and a reaction energy is negative where passivation gives energy off. A solid element has its r²SCAN structure, a dense k-mesh, and no spin unless it's Cr, Mn, Fe, Co or Ni. An energy at an edge or at mid-gap has the Fermi level there in In₀.₅Ga₀.₅As, and each defect in its lowest held charge. Atoms keep their numbers in the clean stack, added ones follow those, and z runs across the layers. Each near atom is at its periodic image nearest the defect, so a bond may cross the cell's edge. An IAO charge is an atom's charge in our DFT code's intrinsic atomic orbitals.", "band_edges_eV": {"HSE06": {"In₀.₅Ga₀.₅As": {"valence": 0.0, "conduction": 0.52}, "amorphous Al₂O₃": {"valence": -3.58, "conduction": 1.86}}, "HISS": {"In₀.₅Ga₀.₅As": {"valence": 0.0, "conduction": 0.84}, "amorphous Al₂O₃": {"valence": -4.18, "conduction": 2.33}}, "TASK": {"In₀.₅Ga₀.₅As": {"valence": 0.0, "conduction": 0.83}, "amorphous Al₂O₃": {"valence": -3.31, "conduction": 2.8}}, "r²SCAN": {"In₀.₅Ga₀.₅As": {"valence": 0.0, "conduction": 0.19}, "amorphous Al₂O₃": {"valence": -2.95, "conduction": 1.43}}, "G₀W₀ from HSE06, in the bulk crystal, on HSE06's scale, with no like correction to the defect's levels": {"known_error": "G₀W₀'s edges aren't shown to be better than the hybrids'. It has no vertex terms or vibrations, its gap of Si is 1.41 eV, or 26% over the 1.12 measured at room temperature, and a start from r²SCAN made seven crystals' gaps 6 to 15% narrower.", "In₀.₅Ga₀.₅As": {"valence": -0.53, "conduction": 0.14}}}, "binding_energy_eV": {"against a free S atom": {"with both in charge +1": {"HSE06": 2.74, "HISS": 2.68, "r²SCAN": 3.11}, "with both in charge −1": {"HSE06": 3.59, "HISS": 3.62, "r²SCAN": 3.73}, "at the valence edge": {"HSE06": 2.83, "HISS": 2.84, "r²SCAN": 3.39}, "at mid-gap": {"HSE06": 3.23, "HISS": 3.35, "r²SCAN": 3.56}, "at the conduction edge": {"HSE06": 3.59, "HISS": 3.62, "r²SCAN": 3.73}}}, "reaction_energy_at_mid-gap_eV": {"exchanging atoms with orthorhombic S₈": {"HSE06": -0.38, "HISS": -0.66, "r²SCAN": -0.61}, "from H₂S, giving off H₂": {"HSE06": 0.04, "HISS": -0.16, "r²SCAN": -0.33}}, "effect on the gap of In₀.₅Ga₀.₅As": {"bare, it has a deep level in the gap, with a charge that has rebonded; with the passivant, it has a deep level in the gap": ["HSE06", "HISS", "TASK", "r²SCAN"]}, "lowest_held_charges_as_the_Fermi_level_rises_through_that_gap": {"bare": {"HSE06": ["+1", "−1"], "HISS": ["+1", "−1"], "TASK": ["+1", "−1"], "r²SCAN": ["+1", "−1"]}, "passivated": {"HSE06": ["0", "−1"], "HISS": ["0", "−1"], "TASK": ["0", "−1"], "r²SCAN": ["0", "−1"]}}, "charge_transition_levels_eV": {"bare": {"+1/−1": {"HSE06": 0.44, "HISS": 0.56, "TASK": 0.1, "r²SCAN": 0.18}}, "passivated": {"+1/0": {"HSE06": -0.09, "HISS": -0.16, "TASK": -0.13, "r²SCAN": -0.27}, "0/−1": {"HSE06": 0.13, "HISS": 0.33, "TASK": 0.36, "r²SCAN": 0.02}}}, "agreement_of_the_functionals": {"spread_of_the_binding_energy_at_mid-gap": "0.33 eV, or 10% of HSE06's binding energy", "all_give_the_reaction_with_the_elements_one_sign": true}, "bare_at_mid-gap_in_HSE06": [{"charge": "+1", "net_spin_moment_mu_B": 0, "atoms": [{"atom": "As2", "bonds_angstrom": {"As1": 2.546, "Ga12": 2.589, "In13": 2.761}, "bond_angles_degrees": [96.3, 101.4, 102.5], "iao_charge": -0.14, "iao_charge_in_the_clean_stack": -0.11}, {"atom": "Al188", "bonds_angstrom": {"O163": 1.812, "O133": 1.82, "O175": 1.91, "O231": 1.915}, "bond_angles_degrees": [84.7, 90.2, 90.5, 102.6, 106.0, 168.9], "iao_charge": 1.23, "iao_charge_in_the_clean_stack": 1.14}], "new_bonds_angstrom": {"As1–As2": 2.55}, "broken_bonds_angstrom": {"As2–Al188": 2.92}, "largest_move_of_a_host_atom_angstrom": {"within 5 Å": 1.56, "beyond": 0.29}, "included_correction_for_periodic_images_eV": 0.05}], "passivated_in_HSE06": [{"charge": "+1", "net_spin_moment_mu_B": 0, "atoms": [{"atom": "S248", "bonds_angstrom": {"As2": 2.277, "Al188": 2.282}, "bond_angles_degrees": [70.9], "iao_charge": -0.39}, {"atom": "As2", "bonds_angstrom": {"S248": 2.277, "Ga12": 2.481, "Al188": 2.644, "In13": 2.653}, "bond_angles_degrees": [54.7, 86.9, 105.9, 108.0, 118.2, 126.7], "iao_charge": 0.01, "iao_charge_in_the_clean_stack": -0.11}, {"atom": "In15", "bonds_angstrom": {"As4": 2.581, "As7": 2.62, "As23": 2.624}, "bond_angles_degrees": [99.5, 110.9, 148.0], "iao_charge": 0.35, "iao_charge_in_the_clean_stack": 0.27}, {"atom": "As20", "bonds_angstrom": {"Ga12": 2.534, "Ga28": 2.549, "As4": 2.568}, "bond_angles_degrees": [98.3, 105.5, 114.1], "iao_charge": -0.07, "iao_charge_in_the_clean_stack": -0.16}, {"atom": "In31", "bonds_angstrom": {"As39": 2.602, "As21": 2.622, "As34": 2.646}, "bond_angles_degrees": [108.3, 109.6, 113.9], "iao_charge": 0.29, "iao_charge_in_the_clean_stack": 0.21}, {"atom": "Al147", "bonds_angstrom": {"O112": 1.78, "O241": 1.807, "O193": 1.816, "As5": 2.487}, "bond_angles_degrees": [91.9, 93.0, 96.3, 121.5, 124.7, 126.3], "iao_charge": 1.14, "iao_charge_in_the_clean_stack": 1.13}, {"atom": "O205", "bonds_angstrom": {"Al233": 1.731, "Al144": 1.758}, "bond_angles_degrees": [133.8], "iao_charge": -0.94, "iao_charge_in_the_clean_stack": -0.9}, {"atom": "Al184", "bonds_angstrom": {"O215": 1.726, "O187": 1.767, "O172": 1.782, "O221": 1.841}, "bond_angles_degrees": [88.6, 90.0, 97.7, 110.6, 128.2, 131.1], "iao_charge": 1.38, "iao_charge_in_the_clean_stack": 1.35}], "new_bonds_angstrom": {"As2–S248": 2.28, "As4–As20": 2.57, "Al118–O183": 2.03, "O167–Al173": 2.14, "Al188–S248": 2.28}, "broken_bonds_angstrom": {"In15–As20": 3.09, "As20–In31": 3.19, "Al147–O205": 2.87, "Al184–O214": 2.62}, "largest_move_of_a_host_atom_angstrom": {"within 5 Å": 0.7, "beyond": 0.55}, "included_correction_for_periodic_images_eV": 0.0}, {"charge": "0", "net_spin_moment_mu_B": 1, "atoms": [{"atom": "S248", "bonds_angstrom": {"Al188": 2.255, "As2": 2.29}, "bond_angles_degrees": [76.0], "iao_charge": -0.38}, {"atom": "As2", "bonds_angstrom": {"S248": 2.29, "Ga12": 2.475, "In13": 2.679, "Al188": 2.8}, "bond_angles_degrees": [51.4, 81.6, 102.2, 109.5, 118.5, 127.3], "iao_charge": -0.03, "iao_charge_in_the_clean_stack": -0.11}, {"atom": "As4", "bonds_angstrom": {"Al218": 2.399, "Ga10": 2.472, "In15": 2.604}, "bond_angles_degrees": [115.4, 116.6, 128.0], "iao_charge": -0.13, "iao_charge_in_the_clean_stack": -0.4}], "new_bonds_angstrom": {"As2–S248": 2.29, "Al188–S248": 2.25}, "largest_move_of_a_host_atom_angstrom": {"within 5 Å": 0.81, "beyond": 0.11}, "hirshfeld_spins": {"As4": 0.69}, "hyperfine_couplings_MHz": [{"atom": "As4", "isotope": "As-75", "isotropic": 101.6, "principal_values": [-132.1, -128.1, 565.0]}, {"atom": "In15", "isotope": "In-115", "isotropic": -104.8, "principal_values": [-110.8, -102.3, -101.1]}, {"atom": "As20", "isotope": "As-75", "isotropic": 42.6, "principal_values": [29.0, 30.6, 68.1]}, {"atom": "As19", "isotope": "As-75", "isotropic": 46.7, "principal_values": [35.6, 37.0, 67.4]}], "localised_orbitals": [{"eV": 0.61, "spin": "down", "filling": 0.0, "share_on_the_near_atoms": 0.72, "largest_shares": {"As4": 0.6}}], "included_correction_for_periodic_images_eV": 0.0}, {"charge": "−1", "net_spin_moment_mu_B": 0, "atoms": [{"atom": "S248", "bonds_angstrom": {"As2": 2.308, "Al188": 2.338, "Ga12": 2.385}, "bond_angles_degrees": [87.2, 89.4, 132.2], "iao_charge": -0.22}, {"atom": "As2", "bonds_angstrom": {"S248": 2.308, "Al115": 2.468, "In13": 2.648}, "bond_angles_degrees": [79.8, 94.1, 104.1], "iao_charge": -0.14, "iao_charge_in_the_clean_stack": -0.11}, {"atom": "Ga12", "bonds_angstrom": {"S248": 2.385, "As20": 2.505, "As3": 2.51, "As17": 2.515}, "bond_angles_degrees": [92.7, 95.8, 100.3, 108.8, 127.9, 136.0], "iao_charge": 0.17, "iao_charge_in_the_clean_stack": 0.09}, {"atom": "Al188", "bonds_angstrom": {"O163": 1.791, "O175": 1.908, "O133": 1.919, "O231": 1.95, "S248": 2.338}, "iao_charge": 1.15, "iao_charge_in_the_clean_stack": 1.14}, {"atom": "As5", "bonds_angstrom": {"Al147": 2.42, "Ga14": 2.443, "In13": 2.682}, "bond_angles_degrees": [96.1, 112.7, 124.6], "iao_charge": -0.42, "iao_charge_in_the_clean_stack": -0.39}, {"atom": "Al115", "bonds_angstrom": {"O127": 1.79, "O175": 1.827, "O112": 1.839, "As2": 2.468}, "bond_angles_degrees": [88.1, 90.1, 93.4, 97.6, 116.6, 171.1], "iao_charge": 1.03, "iao_charge_in_the_clean_stack": 1.07}], "new_bonds_angstrom": {"As2–Al115": 2.47, "As2–S248": 2.31, "Ga12–S248": 2.39, "Al188–S248": 2.34}, "broken_bonds_angstrom": {"As2–Ga12": 3.3, "As2–Al188": 3.2, "As5–Al115": 3.37}, "largest_move_of_a_host_atom_angstrom": {"within 5 Å": 1.29, "beyond": 0.29}, "included_correction_for_periodic_images_eV": 0.05, "near_atoms_angstrom": {"S248": [0.08, 0.37, 0.04], "As2": [-0.14, -1.92, 0.17], "Al188": [-0.17, 0.16, -2.27], "Ga12": [-1.5, 0.6, 1.81], "O175": [1.56, -0.64, -2.16], "Al115": [1.58, -2.36, -1.55], "O231": [-2.08, 0.45, -2.55], "O163": [0.06, 1.73, -3.1], "In13": [1.87, -2.69, 1.71], "As20": [0.11, 1.87, 3.25], "As3": [-3.57, 1.14, 0.5], "O133": [-0.37, -0.99, -3.8], "As4": [-0.63, 3.97, 0.64], "In15": [1.7, 3.35, 1.58], "As17": [-2.55, -1.22, 3.19], "O177": [-1.97, -2.76, -2.71], "O176": [2.85, 1.76, -2.83], "O127": [0.66, -3.57, -2.5], "Al152": [1.47, 2.78, -3.24], "As7": [3.99, 2.35, 0.32], "Al218": [-0.67, 4.4, -1.68], "O112": [3.04, -2.73, -2.6], "As5": [4.08, -3.49, 0.41], "Al147": [4.16, -4.04, -1.95], "Ga14": [4.54, -5.41, 1.84]}}], "higher_forms_with_the_passivant": {"charge +1": {"r²SCAN": [{"eV_higher": 0.85, "net_spin_moment_mu_B": 0, "new_bonds_angstrom": {"As2–O175": 1.82, "As2–S248": 2.28, "As6–Al118": 2.63, "Ga12–S248": 2.66, "O110–Al122": 2.03, "Al115–O205": 1.81, "Al166–O209": 2.1, "Al188–S248": 2.33}, "broken_bonds_angstrom": {"As2–Ga12": 3.92, "Al115–O175": 2.8, "Al147–O205": 3.19, "Al155–O164": 2.95, "O175–Al188": 3.07, "Al184–O214": 2.67, "O231–Al240": 2.63}}]}, "charge −1": {"HSE06": [{"eV_higher": 0.06, "net_spin_moment_mu_B": 0, "new_bonds_angstrom": {"As2–S248": 2.29, "Al188–S248": 2.24}, "broken_bonds_angstrom": {"Al184–O214": 2.51}}], "r²SCAN": [{"eV_higher": 0.46, "net_spin_moment_mu_B": 0, "new_bonds_angstrom": {"As2–Al115": 2.57, "As2–S248": 2.31, "As6–Al118": 2.71, "Ga12–S248": 2.32, "In13–S248": 2.63}, "broken_bonds_angstrom": {"As2–Ga12": 3.46, "As2–In13": 3.33, "As5–Al115": 3.05}}]}}, "run_times": ["r²SCAN relaxation in our DFT code, 8 runs (246 to 247 atoms): 159 to 665 s each on 16 vCPUs (AMD EPYC, Intel Xeon).", "search of the defect's forms with the learned potential PET-MAD, 3 runs (246 to 247 atoms): 206 to 271 s each on 16 vCPUs (AMD EPYC, Intel Xeon).", "r²SCAN single point with a search for lower states in our DFT code, 4 runs (246 to 247 atoms): 108 to 772 s each on 32 vCPUs (AMD EPYC, Intel Xeon).", "r²SCAN rough single points on the proposed forms in our DFT code, 4 runs (246 to 247 atoms): 67 to 601 s each on 16 vCPUs (AMD EPYC 9755, Intel Xeon).", "HSE06 relaxation in our DFT code (247 atoms): 280 s on 32 vCPUs (AMD EPYC).", "HSE06 single point with a search for lower states in our DFT code, 4 runs (246 to 247 atoms): 50 to 57 s each on one H200.", "HSE06 relaxation in our DFT code, 3 runs (246 atoms): 21 to 34 s each on one H200.", "HISS single point with a search for lower states in our DFT code, 4 runs (246 to 247 atoms): 65 to 82 s each on one H200.", "TASK single point with a search for lower states in our DFT code, 4 runs (246 to 247 atoms): 102 to 314 s each on 32 vCPUs (AMD EPYC, Intel Xeon).", "r²SCAN relaxation in our DFT code, 14 runs (247 atoms): 15 to 59 s each on one H100.", "relaxations with a learned potential, and not DFT, 6 runs (247 atoms): 7 to 17 s each on one shared H100.", "r²SCAN single point with a search for lower states in our DFT code, 3 runs (247 atoms): 15 to 18 s each on one H100.", "HSE06 relaxation in our DFT code, 6 runs (247 atoms): 21 to 46 s each on one H100.", "HSE06 single point with a search for lower states in our DFT code, 3 runs (247 atoms): 53 to 57 s each on one H100.", "HISS single point with a search for lower states in our DFT code, 3 runs (247 atoms): 70 to 72 s each on one H100.", "TASK single point with a search for lower states in our DFT code, 3 runs (247 atoms): 15 to 18 s each on one H100."]}